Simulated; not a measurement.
{"formula": "BaGaN", "space_group": "C2/m", "property": "surface energy and work function", "of": {"face": "(0 0 1)", "terminations": ["half a plane of Ba, with N at 1.37 Å beneath it as cut", "half a plane of Ba, with 2 Ga at 2.61 Å beneath it as cut"]}, "method": {"name": "r²SCAN on a slab", "program": "dft", "known_error": "In our r²SCAN tests on four faces of Fe and Ni, work functions were 0.25 to 1.0 eV too low, and Fe's mean surface energy matched measurement; other magnets' are untested."}, "notes": ["Those differ slightly, which adds to the error of any difference between the runs, and can by itself fail a check.", "The slab was started in the crystal's magnetic order, and no other was tried at the face.", "The surface stress is rough: in our test on one face of a metal, it went from 0.8 to 1.9 N/m with the mesh and the thickness.", "The cut leaves half of one plane on each side, and a face that ends in a whole plane can have very different values.", "The cut breaks 18.2 Ba–Ga (3.60 to 3.67 Å) and 15.2 Ba–N (2.67 to 2.98 Å) bonds per nm², for the two new faces together.", "The slab's two sides differ, so its energy and stress are their means, and any pair of numbers is in the order of the terminations.", "The slab is bare and stoichiometric. A learned potential (PET-OMat) chose its cut and starting positions, from which r²SCAN relaxed it, with its middle held. A reconstruction may have been missed, and no other thickness was tried."], "caution": "The crystal's structure or ground state is in some doubt; see the notes after the results.", "values": {"mean_surface_energy_J_per_m2": 0.87, "work_function_eV": [2.38, 1.83], "mean_tensile_surface_stress_averaged_over_directions_N_per_m": 0.1, "outer_atoms_move_out_from_slab_middle_A": [{"Ba": -0.17}, {"Ba": -0.39}]}, "structure": {"cell": {"a": 7.66, "b": 4.307, "c": 8.79, "beta": 102.98}, "sites": [["Ba", "4i", 0.0803, 0, 0.3043], ["Ga", "4i", 0.3347, 0, 0.9997], ["N", "4i", 0.4205, 0, 0.4646]], "relaxed_in": "r²SCAN", "starting_structure": "a calculated one from the Alexandria database", "slab": {"atoms": 48, "thickness_A": 17.1, "surface_cell": {"a": 7.66, "b": 8.61, "gamma": 90.0}}}, "ground_state": {"method": "r²SCAN", "program": "dft", "energy_above_hull_meV_per_atom": 53, "magnetic_order": "antiferromagnetic"}, "notes_on_the_results": {"notes": ["Another cut of this face gives 0.87 J/m², as the mean of its two sides.", "The remaining notes are on the crystal's structure and ground state.", "Learned potentials relaxed some other structures of this formula and put them higher, and DFT didn't calculate them, so one may still be lower.", "Only some starts reach its moments, and DFT often gives such a metal moments that the real one lacks, so this one's may not be real."]}, "run_times": {"this_property": ["The learned potential PET-OMat, first guess at the structure, which DFT may not use (12 atoms): 9 s on 4 vCPUs (AMD EPYC).", "The learned potential PET-OMat, screening and relaxations of candidate slabs, 3 runs (at most 96 atoms): from 62 s (1 face) to 6.1 min (14 faces) on 16 vCPUs (Intel Xeon), summing to 8.6 min.", "r²SCAN relaxation in a fixed cell, 2 runs (spin-polarised, cell with vacuum): 2.5 min (24 atoms, 45 k-points, 7 steps) and 3.0 min (48 atoms, 20 k-points, 5 steps) on 16 vCPUs (AMD EPYC).", "r²SCAN single point, 2 runs (spin-polarised): 52 s (12 atoms, 770 k-points) and 2.6 min (48 atoms, 35 k-points, cell with vacuum) on 16 vCPUs (AMD EPYC).", "r²SCAN single point (24 atoms, 104 k-points, spin-polarised, cell with vacuum): 13 s on one H100 GPU.", "r²SCAN single point (12 atoms, 832 k-points, spin-polarised): 69 s on 4 vCPUs (AMD EPYC 9R45).", "r²SCAN relaxation in a fixed cell, with its SCF unconverged (48 atoms, 25 k-points, spin-polarised, cell with vacuum): 42 min on 16 vCPUs (Intel Xeon).", "r²SCAN relaxation in a fixed cell (48 atoms, 25 k-points, spin-polarised, cell with vacuum, 8 steps): 4.8 h on 32 vCPUs (Intel Xeon).", "r²SCAN single point, with its SCF unconverged (48 atoms, 56 k-points, spin-polarised, cell with vacuum): 3.1 h on 16 vCPUs (Intel Xeon).", "r²SCAN single point (48 atoms, 56 k-points, spin-polarised, cell with vacuum): 2.5 h on 32 vCPUs (Intel Xeon).", "r²SCAN single point, 5 runs (spin-polarised): from 49 s (12 atoms, 936 k-points) to 5.2 min (36 atoms, 52 k-points, cell with vacuum) on 16 vCPUs, summing to 13 min.", "r²SCAN relaxation in a fixed cell, 3 runs (36 atoms, 27 k-points, spin-polarised, cell with vacuum): from 1.7 min (6 steps) to 7.3 min (9 steps) on 16 vCPUs, summing to 12 min.", "Together these used 306 vCPU-hours and 13 s of an H100.", "These runs were for 6 cuts of its faces together."]}}